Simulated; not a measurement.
{"formula": "AgSn3Se4", "space_group": "Cmmm", "property": "Bader charges", "method": {"name": "r²SCAN+rVV10, with Bader's analysis of the density", "program": "our DFT code", "known_error": "In our tests on over 100 crystals, our DFT code's and VASP's mean charges of an element differed by 0.01 e in the median, and by about 0.3 e at most, in perchlorates, where our DFT code's match a calculation with all the electrons."}, "notes": ["A Bader charge is not an oxidation state: in a salt it's usually smaller, and in an alloy it also counts how the atoms share the space.", "Our own script averages the atoms' charges, and gives any maximum of the density on a bond between two like atoms of a non-metal or metalloid to those atoms.", "Electrons between the atoms, as in an electride, count as an atom's unless the density has a maximum there.", "The values leave out spin–orbit coupling."], "values": {"mean_charges_e": {"Ag": 0.39, "Sn": 0.96, "Se": -0.82}, "mean_basin_volumes_Å3": {"Ag": 19.9, "Sn": 22.0, "Se": 28.0}}, "structure": {"cell": {"a": 8.216, "b": 11.621, "c": 4.141}, "sites": [["Ag", "2a", 0, 0, 0], ["Sn", "2b", 0.5, 0, 0], ["Sn", "4f", 0.25, 0.25, 0.5], ["Se", "4h", 0.2428, 0, 0.5], ["Se", "4i", 0, 0.2459, 0]], "relaxed_in": "r²SCAN+rVV10", "starting_structure": "a calculated one from the Alexandria database"}, "ground_state": {"method": "r²SCAN+rVV10", "program": "our DFT code", "energy_above_hull_meV_per_atom": 37, "magnetic_order": "none"}, "run_times": {"this_property": ["Our DFT code, r²SCAN+rVV10 single point with Bader charges (8 atoms, 432 k-points): 34 s on 4 vCPUs (AMD EPYC)."]}}